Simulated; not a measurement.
{"formula": "BiCrCl6", "space_group": "C2", "property": "magnetic ground state among collinear orders", "method": {"name": "r²SCAN+U+rVV10 (U = 1 eV on Cr)", "program": "dft", "known_error": "On oxides and halides with a U in our tests, it told rightly whether a magnet has a net moment or is an antiferromagnet in 158 of 184, missed measured ordered moments by 0.3 μB on average, and gave an order to 10 of 11 that really have none. Its competing phases and elements may have used any of our builds. Put on one zero, their energies agreed within 0.13 meV per atom in nine of ten, but about one magnetic run in fifty ended in another state."}, "notes": ["The moments are spins alone, and a site's is that within a sphere whose radius is about 0.4 of its atom's shortest bond.", "The values with spin–orbit coupling rest on a further run, with no atom moved and the spins started along c. All the others leave it out.", "In our tests on five chlorides and bromides, the gap in r²SCAN with a U was up to 1.5 eV too narrow."], "caution": "Some of these results are doubtful; see the notes after them.", "structure": {"cell": {"a": 6.504, "b": 11.319, "c": 6.182, "beta": 110.58}, "sites": [["Bi", "2a", 0, 0, 0], ["Cr", "2a", 0, 0.3317, 0], ["Cl", "4c", 0.2182, 0.3297, 0.7656], ["Cl", "4c", 0.2269, 0.1868, 0.2464], ["Cl", "4c", 0.2246, 0.4792, 0.2434]], "relaxed_in": "r²SCAN+U+rVV10 (U = 1 eV on Cr)", "starting_structure": "a calculated one from the Open Quantum Materials Database"}, "values": {"magnetic_order": "antiferromagnetic", "kind_of_order_is_decided_in_this_method": true, "net_moment_μB_per_formula_unit": 0.0, "site_moments_μB": {"Cr": [2.73, -2.73]}, "with_spin_orbit": {"sizes_of_spin_moments_μB": {"Cr": 2.73}}, "without_it_on_the_same_k_points": {"sizes_of_spin_moments_μB": {"Cr": 2.73}}, "list_of_orders": [{"order": "the ground state's order (spins opposed in all of the Cr–Cr pairs at 6.18 Å, none at 6.50 Å and all at 6.53 Å)", "energy_meV_per_magnetic_atom": -1.0}, {"order": "spins opposed in none of the Cr–Cr pairs at 6.18 Å, all at 6.50 Å and half at 6.53 Å", "energy_meV_per_magnetic_atom": -1.0}, {"order": "spins opposed in none of the Cr–Cr pairs at 6.18 Å, none at 6.50 Å and all at 6.53 Å", "energy_meV_per_magnetic_atom": -0.8}, {"order": "spins opposed in all of the Cr–Cr pairs at 6.18 Å, all at 6.50 Å and half at 6.53 Å", "energy_meV_per_magnetic_atom": -0.7}, {"order": "parallel spins", "energy_meV_per_magnetic_atom": 0}]}, "ground_state": {"method": "r²SCAN+U+rVV10", "program": "dft", "energy_above_hull_meV_per_atom": 30}, "notes_on_the_results": {"notes": ["By their coarse meshes of k-points, the list's energies can be several meV off.", "Spins are opposed in all of the Cr–Cr pairs at 6.18 Å and in none at 6.50 Å. With its spins parallel, the net moment is 3.00 μB per formula unit, which counts the spin outside the spheres too.", "This is the lowest state found from seven collinear starts. The list's distances and energies, per Cr, are from rougher runs with fewer k-points, on the structure relaxed from parallel spins. With the full k-points, and relaxed only where that promised a gain, this state lies 1.0 meV per Cr below parallel spins. Relaxing this order promised next to no gain, so its structure is the one to which the parallel start relaxed. The list leaves out further states, from 0.0 up."]}}